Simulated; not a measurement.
{"material": "amorphous Ge₄₆Te₅₄ oxide", "family": "optical oxide films and glasses", "design": {"base": "Te", "second": "Ge", "second_percent": 46, "third": null, "third_percent": 0, "fourth": null, "fourth_percent": 0}, "nominal_atomic_percent": {"Ge": 15.33, "O": 66.67, "Te": 18.0}, "method": "One cell of this glass, which learned potentials quenched from the melt and DFT then relaxed. One cell's values scatter about the glass's. Springs kept the hot anions from pairing. So fast a quench leaves more disorder than a real glass has, and the composition may really crystallise or unmix. VASP then calculated the cells in r²SCAN+rVV10 at one k-point, without spin. A cell counts as relaxed if no force is over 0.15 eV/Å. A learned potential proposes how the ions follow a strain or a field, and directions in which it slides are pinned. That can leave one cell's modulus a fifth too high. The moduli are Voigt's averages, an upper bound. Neighbours are counted within 1.32 times the cation's usual distance to its three nearest anions, and their means are over the cations. The mean bond length averages each kind of bond's median. The formation energy is from the elements' crystals and molecules, whose runs had their own cutoff and k-meshes, with no correction. The electrons' responses are plain r²SCAN's. The spectrum is of independent electrons on a finer mesh, with the empty bands raised by HSE06's shift. Tauc's line is fitted where α is 30,000 to 200,000 per cm, and no gap is given where it ends well below the cells' lowest transitions. The index is at 633 nm, from ε∞ in a finite field, with that spectrum's dispersion.", "check_against_measurements": {"summary": "Against measurements on dense films and bulk glasses of oxides and oxynitrides, this method's mean error, and its root-mean-square error in a change, were: density 1% low and 5% (45 cases); Young's modulus 18% low and 21% (29 cases); index 1% high and 3% (34 cases); dielectric constant κ 3% low and 37% (76 cases); Tauc gap 13% low and 23% (31 cases, and 1 with no value). Over amorphous materials of all sorts, they were 1% high and 2% for 50 bond lengths, and 1% high and 13% for 53 coordination numbers. No formation energy or thermal conductivity was compared.", "properties": {"density": {"bar": "met", "least_change_taken_as_resolved": "12%"}, "Young's modulus": {"bar": "missed, with an error in a change of 21% (23% among films), against a bar of 11% and 64% for predicting no change", "least_change_taken_as_resolved": "26%"}, "refractive index": {"bar": "missed, with an error in a change of 4.1% among films, against a bar of 3.5% and 19% for predicting no change", "least_change_taken_as_resolved": "7%"}, "dielectric constant κ": {"bar": "missed, with an error in a change of 37% (45% among films), against a bar of 15% and 90% for predicting no change", "least_change_taken_as_resolved": "57%"}, "Tauc gap": {"bar": "missed, with an error in a change of 23%, against a bar of 9% and 39% for predicting no change", "least_change_taken_as_resolved": "26%"}, "mean bond length": {"bar": "missed, with an error in a change of 2.7% among films, against a bar of 2% and 22% for predicting no change", "least_change_taken_as_resolved": "4%"}, "mean coordination number": {"bar": "missed, with an error in a change of 13% (15% among films), against a bar of 10% and 69% for predicting no change", "least_change_taken_as_resolved": "17%"}}}, "atoms_in_the_cell": {"Ge": 15, "O": 66, "Te": 18}, "density_g_per_cm3": 5.135, "youngs_modulus_gpa": 56.263, "mean_coordination": 4.091, "mean_bond_length_angstrom": 1.864, "formation_energy_ev_per_atom": -1.371, "bulk_modulus_gpa": 37.943, "shear_modulus_gpa": 22.454, "failures": [], "structure_from_the_learned_potential": {"cubic_cell_side_angstrom": 11.215, "positions_angstrom": {"Ge": [[10.507, 10.631, 4.888], [5.157, 3.456, 5.699], [5.261, 3.049, 8.762], [2.339, 3.842, 4.553], [3.382, 8.88, 8.819], [8.232, 5.941, 1.612], [3.456, 10.53, 4.754], [5.212, 8.081, 4.526], [1.093, 3.465, 7.27], [5.51, 4.194, 2.642], [10.292, 4.381, 10.975], [0.39, 3.037, 2.225], [8.515, 7.943, 4.077], [5.935, 10.574, 0.798], [4.201, 1.268, 2.429]], "O": [[1.363, 0.897, 10.579], [0.053, 1.421, 1.662], [9.79, 0.849, 3.908], [10.525, 2.673, 10.423], [2.749, 5.593, 10.812], [9.044, 10.916, 6.012], [11.189, 9.298, 6.118], [5.277, 4.082, 7.365], [6.083, 2.898, 1.339], [0.172, 5.375, 9.911], [7.113, 6.262, 6.72], [8.127, 3.812, 7.097], [7.196, 9.018, 6.79], [0.99, 7.356, 3.896], [4.828, 1.372, 8.278], [10.623, 3.609, 7.654], [0.085, 10.091, 0.67], [2.011, 8.465, 7.768], [3.521, 1.278, 0.806], [3.955, 7.449, 9.566], [0.54, 10.261, 3.619], [3.414, 3.118, 5.695], [8.24, 0.788, 1.66], [4.226, 4.982, 1.708], [4.45, 9.899, 0.219], [7.05, 9.292, 1.091], [4.101, 7.557, 3.256], [5.982, 1.883, 5.761], [6.746, 5.423, 2.262], [2.132, 4.534, 8.225], [7.467, 0.34, 8.066], [5.658, 5.33, 10.199], [3.995, 3.22, 9.945], [5.703, 4.544, 4.452], [6.799, 7.784, 3.943], [9.092, 4.531, 1.054], [2.56, 10.159, 9.701], [1.901, 2.99, 3.097], [7.403, 8.955, 9.532], [1.681, 1.937, 7.872], [6.782, 2.907, 9.602], [0.896, 3.89, 5.593], [9.305, 7.384, 5.529], [7.868, 2.526, 3.828], [2.814, 5.503, 4.356], [0.359, 0.662, 5.812], [8.981, 4.506, 9.633], [1.983, 8.559, 1.866], [5.065, 9.835, 4.537], [10.384, 3.624, 3.321], [6.424, 0.629, 10.878], [9.963, 7.846, 9.489], [7.9, 6.88, 0.134], [5.64, 0.229, 2.32], [3.582, 0.28, 6.196], [4.804, 9.454, 7.968], [4.547, 2.723, 3.271], [4.892, 7.446, 6.132], [3.062, 0.246, 3.341], [8.899, 4.894, 4.9], [0.505, 4.218, 0.968], [10.99, 7.107, 0.733], [9.141, 9.576, 3.815], [2.607, 9.039, 5.134], [10.583, 0.329, 8.487], [9.089, 7.004, 2.699]], "Te": [[10.783, 0.75, 11.139], [9.004, 2.95, 8.548], [7.379, 2.193, 0.211], [8.479, 8.652, 11.012], [2.464, 6.678, 2.792], [2.246, 3.916, 10.088], [4.577, 6.316, 0.026], [6.053, 7.736, 7.682], [8.623, 10.133, 7.707], [5.529, 0.329, 6.871], [8.903, 5.773, 6.632], [0.387, 7.279, 10.214], [0.131, 8.915, 2.279], [9.448, 3.02, 4.841], [2.635, 10.754, 0.349], [0.992, 0.168, 7.547], [7.927, 0.545, 3.495], [1.305, 7.958, 5.978]]}}, "structure_relaxed_by_dft": {"cubic_cell_side_angstrom": 11.283, "positions_angstrom": {"Ge": [[10.691, 10.868, 5.107], [5.307, 3.537, 5.778], [5.416, 3.475, 9.005], [2.436, 3.906, 4.645], [3.397, 8.799, 9.07], [8.232, 5.934, 1.524], [3.544, 10.632, 4.959], [5.125, 8.132, 4.506], [1.153, 3.553, 7.399], [5.603, 4.001, 2.614], [10.465, 4.374, 11.134], [0.513, 3.019, 2.323], [8.312, 8.123, 3.854], [5.856, 10.707, 0.491], [4.122, 1.159, 2.475]], "O": [[1.362, 0.784, 10.638], [0.098, 1.426, 1.719], [9.799, 0.843, 4.031], [10.675, 2.662, 10.554], [2.9, 5.558, 10.855], [9.076, 10.594, 5.848], [0.152, 9.497, 6.44], [5.439, 4.251, 7.406], [6.159, 2.749, 1.243], [0.27, 5.452, 10.153], [7.195, 6.453, 6.587], [8.271, 4.15, 7.191], [7.083, 9.112, 6.791], [0.945, 7.368, 3.933], [5.029, 1.696, 8.371], [10.776, 3.914, 7.779], [0.07, 10.194, 0.82], [2.167, 8.103, 7.922], [3.214, 1.34, 0.989], [4.127, 7.659, 10.14], [0.439, 10.238, 3.828], [3.566, 3.195, 5.748], [8.291, 0.652, 1.674], [4.289, 4.687, 1.587], [4.381, 10.602, 10.808], [6.655, 9.173, 0.662], [3.987, 7.683, 3.244], [6.163, 1.952, 5.863], [6.732, 5.294, 2.036], [2.253, 4.534, 8.394], [7.711, 0.313, 7.971], [5.534, 5.168, 9.9], [4.019, 3.088, 10.078], [5.801, 4.51, 4.396], [6.638, 7.695, 3.81], [9.269, 4.588, 1.145], [2.216, 9.856, 9.861], [2.012, 2.955, 3.227], [7.493, 8.879, 9.371], [1.594, 2.003, 8.09], [6.984, 2.963, 9.716], [1.022, 3.949, 5.714], [9.246, 7.666, 5.271], [7.981, 2.618, 3.628], [2.86, 5.563, 4.333], [0.312, 0.804, 6.068], [9.146, 4.579, 9.814], [1.877, 8.635, 1.969], [5.122, 9.894, 4.661], [10.602, 3.638, 3.44], [6.779, 0.58, 10.809], [10.009, 7.861, 9.664], [7.828, 6.835, 0.018], [5.45, 11.282, 2.104], [3.663, 0.394, 6.347], [4.707, 9.356, 8.03], [4.748, 2.526, 3.318], [4.854, 7.439, 6.102], [3.051, 0.21, 3.533], [8.896, 5.017, 4.791], [0.611, 4.207, 1.063], [11.053, 7.246, 0.85], [8.669, 9.761, 3.277], [2.644, 9.142, 5.322], [10.682, 0.235, 8.669], [8.963, 7.148, 2.533]], "Te": [[10.839, 0.751, 0.006], [9.151, 3.189, 8.552], [7.562, 2.169, 0.204], [8.343, 8.636, 11.007], [2.368, 6.764, 2.822], [2.33, 3.855, 10.223], [4.731, 6.053, 0.059], [5.987, 7.768, 7.636], [8.637, 10.026, 7.661], [5.602, 0.54, 7.069], [8.977, 6.02, 6.432], [0.377, 7.361, 10.387], [0.043, 8.947, 2.371], [9.377, 3.111, 4.761], [2.596, 10.811, 0.305], [1.021, 0.193, 7.773], [7.984, 0.388, 3.492], [1.36, 8.061, 6.174]]}}, "run_times": ["melt and quench on the learned potential PET-MAD-S 1.6 (with VASP's single points, to correct its pressure), 6 runs (99 to 102 atoms): 7,467 to 15,627 s each on 4 vCPUs (AMD EPYC).", "r²SCAN+rVV10 relaxation in VASP, 6 runs (99 to 102 atoms): 742 to 2,807 s each on 16 vCPUs (AMD EPYC, Intel Xeon).", "r²SCAN response to a field in VASP, 4 runs (99 to 102 atoms): 925 to 3,418 s each on 16 vCPUs (AMD EPYC, Intel Xeon).", "r²SCAN response to a field in VASP (again, by damped steps, as the Born charges had missed their sum rule), 2 runs (99 atoms): 4,081 to 5,340 s each on 16 vCPUs (AMD EPYC).", "r²SCAN+rVV10 force constants in VASP, 4 runs (99 to 102 atoms): 868 to 1,485 s each on 16 vCPUs (AMD EPYC, Intel Xeon).", "r²SCAN+rVV10 elastic constants in VASP, 6 runs (99 to 102 atoms): 1,351 to 2,313 s each on 16 vCPUs (AMD EPYC, Intel Xeon).", "HSE06 levels in VASP, 4 runs (99 to 102 atoms): 236 to 405 s each on 16 vCPUs (AMD EPYC, Intel Xeon).", "r²SCAN optical spectrum in VASP, 4 runs (99 to 102 atoms): 510 to 760 s each on 16 vCPUs (Intel Xeon)."]}